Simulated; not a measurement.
{"formula": "Y3Zr3CuTe2", "space_group": "P-62m", "property": "surface energy and work function", "of": {"face": "(0 0 0 1)", "terminations": ["Zr3Te2, with Y3Cu at 2.02 Å beneath it as cut", "Y3Cu, with Zr3Te2 at 2.02 Å beneath it as cut"]}, "method": {"name": "r²SCAN on a slab", "program": "dft", "known_error": "In our r²SCAN tests on four faces of Fe and Ni, work functions were 0.25 to 1.0 eV too low, and Fe's mean surface energy matched measurement; other magnets' are untested."}, "notes": ["The slab was started in the crystal's magnetic order, and no other was tried at the face.", "The surface stress is rough: in our test on one face of a metal, it went from 0.8 to 1.9 N/m with the mesh and the thickness.", "The cut breaks 16.5 Y–Zr (3.41 to 3.59 Å), 11.0 Y–Te (3.16 Å) and 5.5 Zr–Cu (2.71 Å) bonds per nm², for the two new faces together.", "The slab's two sides differ, so its energy and stress are their means, and any pair of numbers is in the order of the terminations.", "The slab is bare and stoichiometric. A learned potential (PET-OMat) chose its cut and starting positions, from which r²SCAN relaxed it, with its middle held. A reconstruction may have been missed, and no other thickness was tried.", "The values leave out spin–orbit coupling."], "caution": "The crystal's structure or ground state is in some doubt; see the notes after the results.", "values": {"mean_surface_energy_J_per_m2": 1.31, "work_function_eV": [3.61, 3.13], "mean_tensile_surface_stress_averaged_over_directions_N_per_m": 1.4, "outer_atoms_move_out_from_slab_middle_A": [{"Zr": -0.2, "Te": 0.14}, {"Y": -0.07, "Cu": -0.1}]}, "structure": {"cell": {"a": 7.936, "c": 4.037}, "sites": [["Y", "3f", 0.3983, 0, 0], ["Zr", "3g", 0.7726, 0, 0.5], ["Cu", "1a", 0, 0, 0], ["Te", "2d", "1/3", "2/3", 0.5]], "relaxed_in": "r²SCAN", "starting_structure": "a calculated one from the Open Quantum Materials Database", "slab": {"atoms": 27, "thickness_A": 12.1, "surface_cell": {"a": 7.94, "b": 7.94, "gamma": 120.0}}}, "ground_state": {"method": "r²SCAN", "program": "dft", "energy_above_hull_meV_per_atom": 66, "magnetic_order": "ferromagnetic", "kind_of_order_is_decided_in_this_method": false}, "notes_on_the_results": {"notes": ["The remaining notes are on the crystal's structure and ground state.", "The magnetic order is undecided, since the lowest states are too close to rank with confidence. DFT often gives a metal weak moments that the real one lacks, so this one's may not be real."]}, "run_times": {"this_property": ["The learned potential PET-OMat, first guess at the structure, which DFT may not use (9 atoms): 9 s on 4 vCPUs (AMD EPYC).", "The learned potential PET-OMat, screening and relaxations of candidate slabs, 3 runs (at most 96 atoms): from 41 s (1 face) to 2.2 min (10 faces) on 16 vCPUs, summing to 3.7 min.", "r²SCAN relaxation in a fixed cell, 4 runs (spin-polarised, cell with vacuum): from 4.5 min (18 atoms, 45 k-points, 6 steps) to 1.7 h (27 atoms, 27 k-points, 7 steps) on 16 vCPUs, summing to 2.7 h.", "r²SCAN single point, 8 runs (spin-polarised): from 2.2 min (9 atoms, 833 k-points) to 4.6 min (27 atoms, 49 k-points, cell with vacuum) on 16 vCPUs, summing to 30 min.", "r²SCAN single point, 2 runs (27 atoms, 56 k-points, spin-polarised, cell with vacuum): 25 to 37 min each on 32 vCPUs.", "r²SCAN single point, with its SCF unconverged, 2 runs (27 atoms, 56 k-points, spin-polarised, cell with vacuum): 19 to 27 min each on 16 vCPUs (AMD EPYC).", "Together these used 98 vCPU-hours.", "These runs were for 4 cuts of its faces together."]}}